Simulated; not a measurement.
{"formula": "BaSnRuO6", "space_group": "P-31c", "property": "altermagnetism and spin splitting", "method": {"name": "r²SCAN", "program": "dft", "known_error": "Its classing of a given order agreed with a second analysis for all 137 antiferromagnets in our tests, so it is as sure as the calculated order and structure."}, "notes": ["These values belong to the calculated collinear order, which may well not be the real one, and another order would have others.", "The values leave out spin–orbit coupling.", "The remaining notes are on the crystal's structure and ground state.", "The magnetic orders were compared without spin–orbit coupling, which is strong on Ru, and can change which is lowest.", "r²SCAN can choose the wrong magnetic order, or give one to a crystal that really has none."], "caution": "The crystal's structure or ground state is in some doubt; see the notes after the results.", "structure": {"cell": {"a": 5.354, "c": 11.311}, "sites": [["Ba", "2b", 0, 0, 0], ["Sn", "2c", "1/3", "2/3", 0.25], ["Ru", "2d", "2/3", "1/3", 0.25], ["O", "12i", 0.0203, 0.4035, 0.6513]], "relaxed_in": "r²SCAN", "starting_structure": "a calculated one from the Alexandria database"}, "values": {"is_altermagnet": false, "largest_spin_moment_within_a_sphere_μB": 0.97}, "ground_state": {"method": "r²SCAN", "program": "dft", "energy_above_hull_meV_per_atom": 86, "magnetic_order": "antiferromagnetic"}, "notes_on_the_results": {"notes": ["In the calculated order, spins are opposed in 2/3 of the Ru–Ru pairs at 5.35 Å and in 1/3 at 6.45 Å. The real crystal's pattern can be another.", "It isn't an altermagnet, since a translation takes one spin's atoms to the other's, which makes the two spins' bands the same at every k-point. None of the orders that were searched is one.", "The remaining notes are on the crystal's structure and ground state.", "In its magnetic order, a distortion strains the crystal by up to 2.4% and shifts atoms by up to 0.06 Å, which is averaged out in the structure that is given.", "Without a U, the gap in r²SCAN of a compound with moments on an open d shell can be several times too narrow."]}}